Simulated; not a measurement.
{"formula": "C12H9ClN4O6", "space_group": "P2_1", "property": "effective masses", "method": {"name": "r²SCAN+rVV10 without spin–orbit coupling or phonons, as the bare bands' conductivity masses, averaged over each edge's carriers at 300 K", "program": "The DFT code and BoltzTraP2 26.3.1"}, "notes": ["A carrier's mass is the harmonic mean over directions.", "The distance to the next band is the least at one k-point, among the states within 0.1 eV of the edge.", "A density-of-states mass gives the effective density of states at 300 K, and can lie under the conductivity mass where a band isn't parabolic.", "Values are capped at 50 mₑ. A heavier mass is only rough, and the interpolation's noise can make it far too light.", "Coordinates of k are in the reciprocal axes of the conventional cell.", "The remaining notes are on the crystal's structure and ground state.", "In a crystal of molecules, the gap in r²SCAN+rVV10 was typically 35 to 45% narrower than by G₀W₀ in our tests."], "values": {"electron_mass_mₑ": 10, "electron_masses_by_direction_mₑ": {"along b": 6.0, "at 5° from the normal to the ab plane": 10, "at 5° from a": 32}, "electron_density_of_states_mass_mₑ": 7.9, "effective_density_of_conduction_states_at_300_K_per_cm3": 5.6e+20, "conduction_bottom_at": "zone-boundary point k = (0.5, 0, 0)", "distance_to_the_next_conduction_band_eV": 0.0, "hole_mass_mₑ": 18, "hole_masses_by_direction_mₑ": {"along a": 8.9, "along b": 19, "normal to the ab plane": "over 50"}, "hole_density_of_states_mass_mₑ": 9.1, "effective_density_of_valence_states_at_300_K_per_cm3": 6.9e+20, "valence_top_at": "zone-boundary point k = (0.5, 0, 0)", "distance_to_the_next_valence_band_eV": 0.0}, "structure": {"cell": {"a": 3.623, "b": 12.574, "c": 14.163, "beta": 94.41}, "sites": [["C", "2a", 0.0234, 0, 0.4404], ["C", "2a", 0.0451, 0.3554, 0.125], ["C", "2a", 0.0503, 0.0332, 0.8127], ["C", "2a", 0.0751, 0.4295, 0.1977], ["C", "2a", 0.1148, 0.8578, 0.2969], ["C", "2a", 0.0988, 0.5216, 0.655], ["C", "2a", 0.1243, 0.8883, 0.9607], ["C", "2a", 0.1931, 0.9052, 0.4623], ["C", "2a", 0.2052, 0.0649, 0.901], ["C", "2a", 0.2438, 0.833, 0.3889], ["C", "2a", 0.2487, 0.9927, 0.9763], ["C", "2a", 0.4246, 0.0192, 0.0728], ["H", "2a", 0.0174, 0.5586, 0.5055], ["H", "2a", 0.0237, 0.0879, 0.7537], ["H", "2a", 0.1444, 0.8023, 0.2393], ["H", "2a", 0.1455, 0.2748, 0.135], ["H", "2a", 0.1559, 0.8324, 0.0185], ["H", "2a", 0.3201, 0.6676, 0.6325], ["H", "2a", 0.2934, 0.8862, 0.5342], ["H", "2a", 0.3599, 0.6243, 0.7498], ["H", "2a", 0.2739, 0.452, 0.8212], ["O", "2a", 0.1934, 0.4539, 0.3584], ["O", "2a", 0.4154, 0.1067, 0.1098], ["O", "2a", 0.4332, 0.3164, 0.2944], ["O", "2a", 0.4138, 0.4351, 0.8872], ["O", "2a", 0.5052, 0.6779, 0.341], ["O", "2a", 0.517, 0.7108, 0.4917], ["N", "2a", 0.0543, 0.4491, 0.7244], ["N", "2a", 0.2449, 0.3978, 0.2903], ["N", "2a", 0.264, 0.6127, 0.6813], ["N", "2a", 0.431, 0.7344, 0.4082], ["Cl", "2a", 0.3512, 0.1952, 0.9109]], "relaxed_in": "r²SCAN+rVV10", "starting_structure": "a measured one from the Crystallography Open Database"}, "ground_state": {"method": "r²SCAN+rVV10", "program": "dft", "energy_above_hull_meV_per_atom": 411, "magnetic_order": "none"}, "notes_on_the_results": {"notes": ["Holes, whose edge lies at the zone-boundary point k = (0.5, 0, 0): 8.88 mₑ along a, 19.0 along b and 2500 normal to the ab plane, with a harmonic mean of 18.1. Their density-of-states mass, with all bands and valleys, is 9.09 mₑ. At the edge's own wavevector, the next band lies 0.04 eV lower. Among the states within 0.1 eV of the edge, that vertical distance falls to zero.", "The remaining notes are on the crystal's structure and ground state.", "Its volume ends 5% smaller than in the measured structure from which it began. The calculation leaves out thermal and zero-point expansion."], "on_the_method": {"known_error": "We have no test on crystals of molecules or on bands as narrow as its electrons' and holes', whose masses depend strongly on the functional, and whose real carriers often hop as small polarons."}}, "run_times": {"this_property": ["r²SCAN+rVV10 single point with band energies, 5 runs (64 atoms, 20 k-points): from 14 s (bands at 32 k-points) to 3.9 min (bands at 320 k-points) on 16 vCPUs, summing to 11 min.", "BoltzTraP2, band interpolation and Boltzmann transport (64 atoms, 6 bands, 210 irreducible k-points): 6 s on 4 vCPUs (AMD EPYC).", "Together these used 2.9 vCPU-hours."]}}